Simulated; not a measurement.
{"formula": "Sc6PtSe2", "space_group": "P-62m", "property": "orbital make-up of the electronic states", "method": {"name": "r²SCAN, with Löwdin's projections of the states", "program": "our DFT code", "known_error": "In our tests on 61 crystals, our DFT code and VASP agreed within 0.05 eV on a centre and 1 point on a share nine times in ten, but another choice of orbitals often changes a share by 10 to 60% of itself, and typically moves a centre by 0.1 eV, or by 0.3 for an early metal's d and 0.7 for a metal's p."}, "notes": ["Our DFT code projects the states on free atoms' orbitals, made orthogonal by Löwdin's method, and our own script averages over energy, so counts and shares are approximate.", "A shell's centre is the mean energy of the middle 80% of its filled states, over all its element's atoms, and its marks are the means around their 10% and 90% points. Its count includes its share of the bonds, so a formally empty shell has one too.", "Energies are from the Fermi level, and states are counted down to −12 eV, or −17 for Sc 3d and Se 4p. A shell may have gaps between its marks, so its centre is a mean and needn't be a level. Weight in a distant band can pull a mark far out, and the centre too.", "Densities of states are of both spins, and are converged to about 5%, except beside narrow peaks and in dips. Those at the Fermi level are averaged over about 0.1 eV, so beside a steep edge they take in its tail.", "The rest of the states lies in shells that aren't named, such as most elements' outer s, or in no orbital, as between the atoms. Most metals' empty p shells aren't projected on, so their neighbours' counts and shares take in part of that weight.", "The d shell of Sc is wide enough to take in part of the neighbours' states, so its weight in the filled states and at the Fermi level can be too high.", "These states are calculated without spin–orbit coupling, which would split Pt 5d and Se 4p."], "caution": "The crystal's structure or ground state is in some doubt; see the notes after the results.", "values": {"filled_shells": {"Sc 3d": {"electrons_per_atom": 1.9, "centre_eV": -1.69, "lower_mark_eV": -5.2, "upper_mark_eV": -0.2}, "Pt 5d": {"electrons_per_atom": 8.9, "centre_eV": -4.2, "lower_mark_eV": -4.6, "upper_mark_eV": -3.7}, "Se 4p": {"electrons_per_atom": 4.7, "centre_eV": -5.1, "lower_mark_eV": -6.1, "upper_mark_eV": -3.5}}, "states_at_the_fermi_level_per_eV_per_atom": 1.01, "mean_states_per_eV_per_atom_in_ranges_from_the_fermi_level": {"−1.5 to 0 eV": 0.74, "−0.3 to 0 eV": 1.04, "0 to 0.3 eV": 0.93, "0 to 1.5 eV": 0.89}, "shares_at_the_fermi_level_percent": {"Sc 3d": 84, "Pt 5d": 3, "Se 4p": 1, "the rest": 12}, "states_at_the_fermi_level_per_eV_per_atom_of_its_element": {"Sc 3d": 1.28, "Pt 5d": 0.23, "Se 4p": 0.044}}, "structure": {"cell": {"a": 7.52, "c": 3.714}, "sites": [["Sc", "3f", 0.3998, 0, 0], ["Sc", "3g", 0.7445, 0, 0.5], ["Pt", "1a", 0, 0, 0], ["Se", "2d", "1/3", "2/3", 0.5]], "relaxed_in": "r²SCAN", "starting_structure": "a calculated one from the Alexandria database"}, "ground_state": {"method": "r²SCAN", "program": "our DFT code", "energy_above_hull_meV_per_atom": 101, "magnetic_order": "ferromagnetic", "kind_of_order_is_decided_in_this_method": false}, "notes_on_the_results": {"notes": ["Within 1.5 eV of the Fermi level the density of states, per eV and atom and averaged over about 0.1 eV, is highest (1.24) at the upper end of that range. Within 1.5 eV of the Fermi level it is lowest (0.37) at −1.45 eV.", "The remaining notes are on the crystal's structure and ground state.", "The magnetic order is undecided, since the lowest states are too close to rank with confidence. DFT often gives a metal weak moments that the real one lacks, so this one's may not be real."]}, "run_times": {"this_property": ["Our DFT code, r²SCAN single point with density of states, 2 runs (9 atoms, 1,800-point k-mesh for the density of states, spin-polarised): 49 s (360 k-points) and 1.8 min (960 k-points) on 16 vCPUs (AMD EPYC)."]}}